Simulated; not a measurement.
{"formula": "Sc4Ru3Pt", "space_group": "R-3m", "property": "electric field gradients and quadrupole couplings", "method": {"name": "r²SCAN", "program": "dft", "known_error": "These runs use's own PAW data, which differ from the ground state's."}, "notes": ["The gradients are for atoms at rest. Vzz is the tensor's principal value of largest size. A coupling is the size of eQVzz/h, for the isotope's tabulated quadrupole moment Q (Stone, IAEA, INDC(NDS)-0833, 2021). A site's number counts its element's sites in the structure's order.", "Spin–orbit coupling is left out, which can move the gradients at and beside Pt. In our tests it moved some heavy elements' by next to nothing, and Bi's in Bi₂Se₃ by over half.", "We haven't compared a gradient at Pt with measurement, so the known error doesn't cover it."], "caution": "Some of these results are doubtful; see the notes after them.", "values": {"sites": {"Sc1": {"Vzz_1e21_V_per_m2": 0.11, "asymmetry": 0.0, "isotope": "45Sc", "quadrupole_coupling_size_MHz": 0.567, "highest_NQR_line_MHz": 0.122}, "Sc2": {"Vzz_1e21_V_per_m2": -0.03}, "Ru1": {"Vzz_1e21_V_per_m2": 1.07, "asymmetry": 0.0, "isotope": "101Ru", "quadrupole_coupling_size_MHz": 11.9, "highest_NQR_line_MHz": 3.56}, "Ru2": {"Vzz_1e21_V_per_m2": 0.34, "asymmetry": 0.0, "isotope": "101Ru", "quadrupole_coupling_size_MHz": 3.81, "highest_NQR_line_MHz": 1.14}, "Pt": {"Vzz_1e21_V_per_m2": -0.19, "asymmetry": 0.0, "Vzz_axis": "along c (towards a neighbouring Sc)"}}}, "structure": {"cell": {"a": 4.541, "c": 22.181}, "sites": [["Sc", "6c", 0, 0, 0.1228], ["Sc", "6c", 0, 0, 0.3728], ["Ru", "3a", 0, 0, 0], ["Ru", "6c", 0, 0, 0.249], ["Pt", "3b", 0, 0, 0.5]], "relaxed_in": "r²SCAN", "starting_structure": "a calculated one from the Alexandria database"}, "ground_state": {"method": "r²SCAN", "program": "dft", "energy_above_hull_meV_per_atom": 0, "magnetic_order": "none"}, "notes_on_the_results": {"notes": ["At Pt, a coarser mesh of k-points changes the gradient by 17%.", "By Löwdin's projections in the DFT code, Pt's d orbitals hold 8.97 electrons, and dxy + dx²−y² − (dxz + dyz)/2 − dz² is −0.01, with z along the axis of Vzz. These counts move charge from anions to cations, so they compare only between sites with like neighbours, and to about 0.03 electron. A positive imbalance makes Vzz more positive, but uneven p orbitals, which aren't counted, often outweigh it.", "The gradient at Pt is what is left of large parts that cancel.", "At Sc1, Sc2, Ru1 and Ru2, a coarser mesh of k-points may change the gradient by up to a quarter, or by 0.04 × 10²¹ V/m² where it is small.", "At Sc2 the asymmetry comes out as 0.00, and 45Sc's coupling and highest NQR line as 0.172 and 0.037 MHz. Only Vzz is given as a value, and it shows only that the gradient is near zero, since in a metal so small a one may be mostly the k-mesh's noise."]}, "run_times": {"this_property": ["r²SCAN single point with electric field gradients (8 atoms, 2,916 k-points): 2.3 min on 4 vCPUs (Intel Xeon).", "r²SCAN single point with electric field gradients on a coarser k-mesh as a check (8 atoms, 1,372 k-points): 30 s on 4 vCPUs (Intel Xeon).", "r²SCAN single point (8 atoms, 864 k-points): 22 s on 4 vCPUs (AMD EPYC).", "Together these used 13 vCPU-minutes."]}}